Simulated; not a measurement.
{"formula": "Cs2AgIrCl6", "space_group": "Fm-3m", "property": "spin–orbit splittings at the band edges", "method": {"name": "r²SCAN with spin–orbit coupling", "program": "dft", "known_error": "In our tests on 11 semiconductors with no atom heavier than tellurium, r²SCAN's split-off energies were typically 5% under the measured ones (in Carrier and Wei, arXiv:cond-mat/0403409), while its gaps are usually too narrow, and its spin splittings have had only one test against measurement (Sakano et al., arXiv:1205.3005)."}, "notes": ["The bands, and so the gap, were made self-consistent with spin–orbit coupling, with no atom moved.", "The crystal has an inversion, which with time reversal keeps every level twofold, so no band's spins are split.", "The remaining notes are on the crystal's structure and ground state.", "r²SCAN+rVV10 puts Cu's and Ag's filled d levels too high, so such a compound's gap is typically 1 to 2 eV too narrow, and can close.", "With spin–orbit coupling a gap in r²SCAN+rVV10 is usually too narrow, so it needn't be nearer the real one than the gap without."], "structure": {"cell": {"a": 10.118}, "sites": [["Cs", "8c", 0.25, 0.25, 0.25], ["Ag", "4a", 0, 0, 0], ["Ir", "4b", 0.5, 0.5, 0.5], ["Cl", "24e", 0.2655, 0, 0]], "relaxed_in": "r²SCAN+rVV10", "starting_structure": "a calculated one from the Open Quantum Materials Database"}, "values": {"r²SCAN_gap_without_the_coupling_eV": 1.06, "r²SCAN_gap_with_the_coupling_eV": 0.89, "valence_top_at": "X", "conduction_bottom_at": "X", "valence_spin_splitting_meV": 0, "valence_spin_splitting_coefficient_α_eV_Å": 0, "conduction_spin_splitting_meV": 0, "conduction_spin_splitting_coefficient_α_eV_Å": 0}, "ground_state": {"method": "r²SCAN+rVV10", "program": "dft", "energy_above_hull_meV_per_atom": 0, "magnetic_order": "none"}, "notes_on_the_results": {"notes": ["Without the coupling, the valence edge at X has three levels within 351 meV. With it, the second pair of levels there lies 592 meV lower than the first, and the third 769 meV lower. The closest fit to one threefold level has a split-off energy of 631 meV, with the reverse of the coupling's sign in p orbitals. That doesn't count as a value, since levels so far apart may be unrelated, and fit by chance.", "Without the coupling, the conduction edge isn't a threefold level that lies clear of the other bands, so it gets no split-off energy."]}, "run_times": {"this_property": ["r²SCAN single point, 2 runs (10 atoms): 8 s (4×4×4 k-mesh) and 11 s (6×6×6 k-mesh) on 4 vCPUs (Intel Xeon).", "r²SCAN single point with band energies, 2 runs (10 atoms, 4×4×4 k-mesh): 8 s (bands at 3 k-points) and 12 s (bands at 20 k-points) on 4 vCPUs (Intel Xeon).", "r²SCAN+SOC single point with band energies (10 atoms, 4×4×4 k-mesh, with a search for the band edges over many further k-points): 10 s on 16 vCPUs (Intel Xeon).", "Together these used 5.3 vCPU-minutes."]}}